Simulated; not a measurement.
{"formula": "Mg3Ag2In", "space_group": "P4/mmm", "property": "Bader charges", "method": {"name": "r²SCAN, with Bader's analysis of the density", "program": "our DFT code", "known_error": "In our tests on over 100 crystals, our DFT code's and VASP's mean charges of an element differed by 0.01 e in the median, and by about 0.3 e at most, in perchlorates, where our DFT code's match a calculation with all the electrons."}, "notes": ["A Bader charge is not an oxidation state: in a salt it's usually smaller, and in an alloy it also counts how the atoms share the space.", "Our own script averages the atoms' charges, and gives any maximum of the density on a bond between two like atoms of a non-metal or metalloid to those atoms.", "Electrons between the atoms, as in an electride, count as an atom's unless the density has a maximum there."], "values": {"mean_charges_e": {"Mg": 1.53, "Ag": -1.67, "In": -1.26}, "mean_basin_volumes_Å3": {"Mg": 6.7, "Ag": 30.9, "In": 35.2}}, "structure": {"cell": {"a": 3.31, "c": 10.693}, "sites": [["Mg", "1a", 0, 0, 0], ["Mg", "2g", 0, 0, 0.3073], ["Ag", "2h", 0.5, 0.5, 0.1529], ["In", "1d", 0.5, 0.5, 0.5]], "relaxed_in": "r²SCAN", "starting_structure": "a calculated one from the Alexandria database"}, "ground_state": {"method": "r²SCAN", "program": "our DFT code", "energy_above_hull_meV_per_atom": 6, "magnetic_order": "none"}, "run_times": {"this_property": ["Our DFT code, r²SCAN single point with Bader charges (6 atoms, 726 k-points): 15 s on 4 vCPUs (AMD EPYC)."]}}